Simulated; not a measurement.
{"formula": "Rb6AgCl8", "space_group": "R-3", "property": "magnetic ground state among collinear orders", "method": {"name": "r²SCAN+rVV10", "program": "dft", "known_error": "On oxides and halides that come out as metals without a U in our tests, it told rightly whether a magnet has a net moment or is an antiferromagnet in 25 of 44, and gave moments to 32 of 38 that have no magnetic order. Its competing phases and elements may have used any of our builds. Put on one zero, their energies agreed within 0.13 meV per atom in nine of ten, but about one magnetic run in fifty ended in another state."}, "notes": ["The moments are spins alone, and a site's is that within a sphere whose radius is about 0.4 of its atom's shortest bond.", "A label such as Cl2 counts that element's sites, in the structure's order.", "Without a U, r²SCAN+rVV10 can turn an insulating oxide or halide with moments into a metal.", "r²SCAN+rVV10 can give a metal moments that are too large, or that the real one lacks, and can choose the wrong order."], "caution": "Some of these results are doubtful; see the notes after them.", "structure": {"cell": {"a": 9.363, "c": 18.67}, "sites": [["Rb", "18f", 0.0201, 0.4063, 0.9187], ["Ag", "3a", 0, 0, 0], ["Cl", "6c", 0, 0, 0.3468], ["Cl", "18f", 0.0094, 0.237, 0.0808]], "relaxed_in": "r²SCAN+rVV10", "starting_structure": "a calculated one from the Alexandria database"}, "values": {"magnetic_order": "ferromagnetic", "kind_of_order_is_decided_in_this_method": false, "net_moment_μB_per_formula_unit": 1.0, "magnetisation_T": 0.025, "site_moments_μB": {"Ag": 0.37, "Cl2": 0.09}, "spin_polarisation_at_fermi_level_percent": -100, "whole_band_gap_of_the_insulating_spin_eV": 4.71, "list_of_orders": [{"order": "parallel spins", "energy_meV_per_magnetic_atom": 0}, {"order": "spins opposed in 1/3 of the Ag–Ag pairs at 8.24 Å", "energy_meV_per_magnetic_atom": 0.7}, {"order": "spins opposed in all of the Ag–Ag pairs at 8.24 Å", "energy_meV_per_magnetic_atom": 0.7}, {"order": "spins opposed in 2/3 of the Ag–Ag pairs at 8.24 Å", "energy_meV_per_magnetic_atom": 0.9}]}, "ground_state": {"method": "r²SCAN+rVV10", "program": "dft", "energy_above_hull_meV_per_atom": 69}, "notes_on_the_results": {"notes": ["By their coarse meshes of k-points, the list's energies can be several meV off.", "The polarisation is averaged over about 0.1 eV, and is negative since it favours the minority spin.", "The magnetic order is undecided, since the lowest states are too close to rank with confidence. One of them has opposed spins and no net moment, and the values are for another. The spins lie 8.2 Å or more apart and hardly couple, so they would be paramagnetic at all but the lowest temperatures.", "This is the lowest state found from seven collinear starts. The list's distances and energies, per Ag, are from rougher runs with fewer k-points, on the structure relaxed from parallel spins. With the full k-points, and relaxed only where that promised a gain, the best other state lies 0.7 meV per Ag higher. The list leaves out the state without moments, which lies at +105.", "The Ag ions lie on a symmetry axis and, by a rough count from the net moment, may have their d level partly filled. Uniform strains that split it led to no clearly lower state, but no run started from a Jahn–Teller distortion that alternates from ion to ion. So r²SCAN+rVV10 could have missed a gap that needs such a distortion, or an order of the orbitals or charges.", "The ground state's Fermi level lies less than 0.1 eV above a gap of about 0.4 eV, with 1 electron between them for every 15 atoms, and less than 0.1 eV below a gap of about 4.3 eV, with 1 hole between them for every 15 atoms. It is a half-metal, with its gap in the majority spin."]}}